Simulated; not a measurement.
{"formula": "LiGa2NbO6", "space_group": "C2/c", "property": "orbital make-up of the electronic states", "method": {"name": "r²SCAN, with Löwdin's projections of the states", "program": "our DFT code", "known_error": "In our tests on 61 crystals, our DFT code and VASP agreed within 0.05 eV on a centre and 1 point on a share nine times in ten, but another choice of orbitals often changes a share by 10 to 60% of itself, and typically moves a centre by 0.1 eV, or by 0.3 for an early metal's d and 0.7 for a metal's p."}, "notes": ["Our DFT code projects the states on free atoms' orbitals, made orthogonal by Löwdin's method, and our own script averages over energy, so counts and shares are approximate.", "A shell's centre is the mean energy of the middle 80% of its filled states, over all its element's atoms, and its marks are the means around their 10% and 90% points. Its count includes its share of the bonds, so a formally empty shell has one too.", "What a shell has below the lowest energy that is counted, as in the 2s bands of N, O and F, is left out, so its count can be short.", "Energies are from the valence-band top, and states are counted down to −12 eV, or −17 for Ga 4s. A shell may have gaps between its marks, so its centre is a mean and needn't be a level. Weight in a distant band can pull a mark far out, and the centre too.", "The shares of the highest filled and the lowest empty state are means over any states that are degenerate with them. Those within 0.3 eV can differ, since a flatter band nearby can outweigh that state.", "The rest of the states lies in shells that aren't named, such as most elements' outer s, or in no orbital, as between the atoms. Most metals' empty p shells aren't projected on, so their neighbours' counts and shares take in part of that weight.", "The remaining notes are on the crystal's structure and ground state.", "In a wide-gap oxide of Ti, V, Nb, Ta, Mo or W, the gap in r²SCAN is typically 0 to 15% below the measured edge of absorption, by our tests."], "values": {"filled_shells": {"Ga 4s": {"electrons_per_atom": 0.5, "centre_eV": -5.59, "lower_mark_eV": -6.2, "upper_mark_eV": -3.4}, "Ga 4p": {"electrons_per_atom": 0.7, "centre_eV": -3.4, "lower_mark_eV": -4.9, "upper_mark_eV": -1.6}, "Nb 4d": {"electrons_per_atom": 2.5, "centre_eV": -3.49, "lower_mark_eV": -5.4, "upper_mark_eV": -1.6}, "O 2p": {"electrons_per_atom": 4.9, "centre_eV": -2.19, "lower_mark_eV": -4.8, "upper_mark_eV": -0.5}}, "shares_within_0.3_eV_of_the_valence_band_top_percent": {"O 2p": 96, "Nb 4d": 2, "Ga 4p": 1, "the rest": 2}, "shares_within_0.3_eV_of_the_conduction_band_bottom_percent": {"Nb 4d": 71, "O 2p": 15, "Ga 4p": 5, "Ga 4s": 4, "the rest": 5}, "shares_of_the_highest_filled_state_percent": {"O 2p": 98, "the rest": 2}, "shares_of_the_lowest_empty_state_percent": {"Nb 4d": 72, "O 2p": 13, "Ga 4p": 5, "Ga 4s": 5, "the rest": 6}}, "structure": {"cell": {"a": 9.64, "b": 9.098, "c": 5.225, "beta": 99.73}, "sites": [["Li", "4e", 0, 0.0954, 0.25], ["Ga", "8f", 0.1871, 0.4115, 0.3097], ["Nb", "4e", 0, 0.755, 0.25], ["O", "8f", 0.1061, 0.2672, 0.0938], ["O", "8f", 0.1187, 0.0995, 0.6309], ["O", "8f", 0.1331, 0.4152, 0.633]], "relaxed_in": "r²SCAN", "starting_structure": "a calculated one from the Alexandria database"}, "ground_state": {"method": "r²SCAN", "program": "our DFT code", "energy_above_hull_meV_per_atom": 48, "magnetic_order": "none"}, "run_times": {"this_property": ["Our DFT code, r²SCAN single point with density of states (20 atoms, 80 k-points, 891-point k-mesh for the density of states): 63 s on 16 vCPUs (Intel Xeon)."]}}